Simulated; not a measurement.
{"reaction": "GaH2Br → GaH + HBr", "what": "Reductive elimination of H–Br from bromodihydridogallium, in the gas", "about": "Each species is calculated as one uncharged molecule in vacuum, in its lowest form found, whatever its form in a real solid, liquid or vapour. Molecules are chosen to fill series, and some have never been made.", "series": ["Reductive elimination of H–Br from MH2Br, in the gas", "Reductive elimination of H–X from GaH2X, in the gas"], "method": {"program": "The DFT code, in Gaussian basis sets, with all electrons and scalar relativity (X2C).", "structures": "Shapes, conformers and spins were searched with the learned potential OrbMol-v2. The lowest few of each spin were then relaxed in PBE0-D3(BJ), which also gave the harmonic vibrations. That used x2c-TZVPPall on C and H, and the energies' basis on other atoms.", "energies": "Single points on those structures, each with a search for lower electronic states, in x2c-TZVPPall (quadruple zeta from K on) with added diffuse functions, and with no counterpoise correction. Open shells are unrestricted, and so is a singlet where that lowers it. Each species has the spin that is lowest in ωB97M-V, which is the main method. ωB97M(2) is a double hybrid.", "CCSD(T)": "On restricted Hartree–Fock orbitals, in x2c-TZVPPall, plus MP2's change on going to x2c-QZVPPall with added diffuse functions. Hf to Hg instead have cc-pwCVTZ-PP and cc-pwCVQZ-PP, with core potentials. The valence is correlated, with any shells just under it, and the rest is frozen. It isn't extrapolated to a complete basis.", "thermal_terms": "An ideal gas at 1 bar, of rigid rotors with PBE0-D3(BJ)'s unscaled harmonic vibrations. The entropy of modes under about 100 cm⁻¹ is damped by Grimme's formula. Only one conformer counts, so entropies and free energies of floppy molecules are rough. All the methods share these terms, and the spin–orbit shift.", "charges_and_bond_orders": "Intrinsic charges and spin populations come from the DFT code's own form of intrinsic atomic orbitals, and bond orders are Wiberg–Mayer indices in similar orbitals.", "spin_orbit_coupling": "Only degenerate radicals' first-order lowering is counted, from their PBE0 orbitals, or for a free atom from the DFT code's built-in PBE atom."}, "check_against_measurements": "This reaction counts as unchecked, as the check had too few cases like it. On 16 measured enthalpies of reductive elimination (of H2, CH4, SiH4 or a halogen, mostly from groups 13 and 14), ωB97M-V is off by a mean of 11 kJ/mol (3.7%), and passes the marks that were set beforehand.", "check_of_the_search": "Of 139 random reactions that were searched again, with 2.5 times the effort and other random starts, 0 of 263 species and 2 of 32 saddles came out over 4 kJ/mol lower. The largest fall in a barrier was 41 kJ/mol (13%). The reaction enthalpies moved by a mean of 0.1 kJ/mol (0.04%). That leaves out 1 whose repeat hadn't ended.", "products_less_reactants": {"enthalpy_at_298_K_kJ_per_mol": {"ωB97M-V": 186.4, "PBE0-D3(BJ)": 197.4, "r²SCAN-D4": 210.0, "ωB97M(2)": 195.4, "CCSD(T)": 185.7}, "agreement": "The 5 values agree on its sign. They span 24 kJ/mol, or 13% of ωB97M-V's.", "its_parts_kJ_per_mol": {"ωB97M-V electronic energy": 193.2, "spin–orbit shift": 0.0, "PBE0-D3(BJ) zero-point energy": -11.8, "heating to 298 K": 5.1}, "PBE0-D3(BJ)_entropy_at_298_K_J_per_mol_K": 122, "ωB97M-V_Gibbs_energy_at_1_bar_kJ_per_mol": {"298 K": 150, "500 K": 125, "700 K": 101}, "D3(BJ)_dispersion's_part_of_PBE0's_value_kJ_per_mol": 3.3}, "barrier": {"path": "One step, in the reactant's spin, in which a hydrogen moves from the centre to the ligand, which leaves. No other mechanism was searched, and one may be faster.", "search": "It's the lowest found in 16 tries with the learned potential OrbMol-v2, refined in PBE0-D3(BJ). It was followed downhill to both sides in PBE0-D3(BJ) too.", "check_against_measurements": "This reaction counts as unchecked, as the check had too few cases like it. A check on 9 measured activation energies (of β-hydride elimination from alkyls of B, Al and Ga, and of the decay of SiH4, Si2H6 and GeH4) missed its marks, as only 5 gave a saddle in PBE0. With ωB97M-V added for such saddles, 9 of the same cases give one, and ωB97M-V is off by a mean of 10 kJ/mol (6.3%), and most on Si2H6, whose saddle lies under its products. Its changes between like molecules are 83% off, and too few are clear for a verdict.", "from_the_separate_reactants_to_the_saddle_without_tunnelling": {"enthalpy_at_298_K_kJ_per_mol": {"ωB97M-V": 215.7, "PBE0-D3(BJ)": 196.7, "r²SCAN-D4": 192.0, "ωB97M(2)": 222.7, "CCSD(T)": 210.1}, "agreement": "The 5 values agree on its sign. They span 31 kJ/mol, or 14% of ωB97M-V's.", "its_parts_kJ_per_mol": {"ωB97M-V electronic energy": 225.3, "spin–orbit shift": 0.0, "PBE0-D3(BJ) zero-point energy": -9.8, "heating to 298 K": 0.2}, "PBE0-D3(BJ)_entropy_at_298_K_J_per_mol_K": 11, "ωB97M-V_Gibbs_energy_at_1_bar_kJ_per_mol": {"298 K": 213, "500 K": 211, "700 K": 209}, "D3(BJ)_dispersion's_part_of_PBE0's_value_kJ_per_mol": -0.1}, "saddle_in_PBE0-D3(BJ)": {"imaginary_wavenumber_cm⁻¹": 668, "breaking": [{"bond": "Ga–H", "length_Å": 1.665, "order": 0.62}, {"bond": "Ga–Br", "length_Å": 2.791, "order": 0.71}], "forming": [{"bond": "Br–H", "length_Å": 1.765, "order": 0.34}], "moving_hydrogen's_intrinsic_charge_e": 0.07, "centre's_intrinsic_charge_e": 0.36, "atoms_Å": "Ga 0.000 0.000 0.000; H -1.191 -1.116 -0.329; H 0.795 0.625 1.212; Br -1.743 -1.827 1.189"}}, "rates": {"method": "Transition-state theory for this one path, with no tunnelling or recrossing. It's capped where the step or its reverse would outrun the collisions of hard spheres 5 Å across. It's the forward rate alone, in the high-pressure limit, so a small molecule at a reactor's pressure can be far slower, and a surface far faster. The rates aren't checked against measurements, and an error of 10 kJ/mol changes one 8-fold at 300 °C. The methods share their entropies, whose error can be tenfold too, and isn't in the spread.", "200 °C": {"log10_of_the_rate_per_s": {"ωB97M-V": -10.3, "PBE0-D3(BJ)": -8.2, "r²SCAN-D4": -7.7, "ωB97M(2)": -11.0, "CCSD(T)": -9.7}, "spread_across_methods_in_powers_of_ten": 3.4, "in_ωB97M-V": {"set_by": "the saddle", "ΔH_kJ_per_mol": 215, "log10_of_the_prefactor_of_exp(−ΔH/RT)_per_s": 13.5}}, "300 °C": {"log10_of_the_rate_per_s": {"ωB97M-V": -6.1, "PBE0-D3(BJ)": -4.3, "r²SCAN-D4": -3.9, "ωB97M(2)": -6.7, "CCSD(T)": -5.5}, "spread_across_methods_in_powers_of_ten": 2.8, "in_ωB97M-V": {"set_by": "the saddle", "ΔH_kJ_per_mol": 215, "log10_of_the_prefactor_of_exp(−ΔH/RT)_per_s": 13.5}}, "400 °C": {"log10_of_the_rate_per_s": {"ωB97M-V": -3.1, "PBE0-D3(BJ)": -1.6, "r²SCAN-D4": -1.2, "ωB97M(2)": -3.6, "CCSD(T)": -2.6}, "spread_across_methods_in_powers_of_ten": 2.4, "in_ωB97M-V": {"set_by": "the saddle", "ΔH_kJ_per_mol": 214, "log10_of_the_prefactor_of_exp(−ΔH/RT)_per_s": 13.6}}}, "species": [{"species": "GaH2Br", "name": "bromodihydridogallium", "formula": "H2BrGa", "spin": "singlet", "starts_relaxed": {"by the learned potential": 16, "by DFT, until clearly higher": 3}, "in_PBE0-D3(BJ)": {"bonds_to_the_centre": [{"ligand": "H", "count": 2, "distances_Å": {"Ga–H": 1.541}, "bond_order": 0.92, "relaxed_force_constant_N_per_m": 240, "ligand's_intrinsic_charge_e": -0.15}, {"ligand": "Br", "count": 1, "distances_Å": {"Ga–Br": 2.284}, "bond_order": 1.08, "relaxed_force_constant_N_per_m": 199, "ligand's_intrinsic_charge_e": -0.27}], "angles_degrees": {"Br–Ga–H": [115], "H–Ga–H": [130]}, "centre's_charge_e": {"intrinsic": 0.57, "Bader": 1.25}, "dipole_moment_D": 1.89, "highest_filled_level_eV": -8.02, "orbital_gap_eV": 6.13, "zero_point_energy_kJ_per_mol": 37.1, "entropy_at_298_K_J_per_mol_K": 276, "strongest_harmonic_infrared_bands_[cm⁻¹,km/mol]": [[300, 37], [612, 69], [731, 182], [2028, 68], [2040, 175]], "atoms_Å": "Ga 0.000 0.000 0.000; H -0.336 -0.217 -1.488; H 1.034 0.939 0.651; Br -1.220 -1.262 1.462"}}, {"species": "GaH", "name": "gallium monohydride", "formula": "HGa", "spin": "singlet", "spins_tried": ["singlet", "triplet"], "starts_relaxed": {"by the learned potential": 14, "by DFT, until clearly higher": 2}, "in_PBE0-D3(BJ)": {"bonds_to_the_centre": [{"ligand": "H", "count": 1, "distances_Å": {"Ga–H": 1.674}, "bond_order": 0.96, "relaxed_force_constant_N_per_m": 145, "ligand's_intrinsic_charge_e": -0.2}], "centre's_charge_e": {"intrinsic": 0.2, "Bader": 0.51}, "dipole_moment_D": 0.47, "highest_filled_level_eV": -5.97, "orbital_gap_eV": 4.27, "zero_point_energy_kJ_per_mol": 9.4, "entropy_at_298_K_J_per_mol_K": 200, "strongest_harmonic_infrared_bands_[cm⁻¹,km/mol]": [[1572, 852]], "atoms_Å": "Ga 0.000 0.000 0.000; H -1.279 0.527 0.943"}}, {"species": "HBr", "name": "hydrogen bromide", "formula": "HBr", "smiles": "Br", "spin": "singlet"}], "run_times": ["search over shapes, conformers and spins, with the learned potential OrbMol-v2, 3 runs (2 to 4 atoms): 10 to 13 s each on 4 vCPUs (AMD EPYC, Intel Xeon).", "PBE0-D3(BJ) relaxations and vibrations, in the DFT code, 3 runs (2 to 4 atoms): 6 to 113 s each on 4 vCPUs (AMD EPYC).", "single points in four functionals, with PBE0's charges and bond orders, in the DFT code, 4 runs (2 to 4 atoms): 10 to 37 s each on 4 vCPUs (AMD EPYC).", "CCSD(T) in a triple-zeta basis, and MP2 in a quadruple-zeta one, in the DFT code, 2 runs (4 atoms): 11 to 15 s each on 8 vCPUs (AMD EPYC).", "CCSD(T) in a triple-zeta basis, and MP2 in a quadruple-zeta one, in the DFT code, 2 runs (2 atoms): 3 to 5 s each on 4 vCPUs (AMD EPYC).", "search for the saddle point, with the learned potential OrbMol-v2 (4 atoms): 45 s on 4 vCPUs (AMD EPYC).", "PBE0-D3(BJ) saddle search and vibrations, in the DFT code (4 atoms): 105 s on 4 vCPUs (AMD EPYC)."]}